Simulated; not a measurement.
{"formula": "Na3CeBr6", "space_group": "R3", "property": "magnetic ground state among collinear orders", "method": {"name": "r²SCAN+U (U = 1 eV on Ce)", "program": "dft", "known_error": "On oxides and halides of Ce and uranium we have tested it on only two measured magnets, which are too few to give its error."}, "notes": ["The moments are spins alone, and a site's is that within a sphere whose radius is about 0.4 of its atom's shortest bond.", "The electrons with a U may settle in several states, and this is the lowest that a search found in this cell. The moment on Ce is the spin alone, without the orbital moment, which opposes the spin and is usually larger.", "In our tests on UO₂, CeO₂ and CeF₃, the gap in r²SCAN+U was about 1 to 3 eV too narrow (against the measured gaps in Chen and Kaltsoyannis, J. Phys. Chem. C 126, 11426, 2022; Lukens et al., Chemical Science, 2023; and Itoh et al., Journal of Luminescence, 2009)."], "caution": "Some of these results are doubtful; see the notes after them.", "values": {"magnetic_order": "ferromagnetic", "kind_of_order_is_decided_in_this_method": false, "net_moment_μB_per_formula_unit": 1.0, "magnetisation_T": 0.036, "site_moments_μB": {"Ce": 1.01}}, "structure": {"cell": {"a": 7.435, "c": 20.161}, "sites": [["Na", "3a", 0, 0, 0], ["Na", "3a", 0, 0, 0.1963], ["Na", "3a", 0, 0, 0.4953], ["Ce", "3a", 0, 0, 0.6904], ["Br", "9b", 0.0022, 0.6961, 0.5977], ["Br", "9b", 0.0283, 0.351, 0.7641]], "relaxed_in": "r²SCAN+U (U = 1 eV on Ce)", "starting_structure": "a guess, made by putting other elements into another crystal's structure, and relaxing or resizing it with learned potentials"}, "ground_state": {"method": "r²SCAN+U", "program": "dft", "energy_above_hull_meV_per_atom": 16}, "notes_on_the_results": {"notes": ["The magnetic order is undecided, since the lowest states are too close to rank with confidence. One of them has opposed spins and no net moment, and the values are for another. The spins lie 7.4 Å or more apart and hardly couple, so they would be paramagnetic at all but the lowest temperatures.", "This is the lowest state found from five collinear starts. With the full k-points, and relaxed only where that promised a gain, the best other state, in which the share of Ce–Ce pairs that are opposed is none at 7.44 Å and all at 7.97 Å, lies within 0.1 meV per Ce of it."]}}